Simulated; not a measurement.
{"formula": "C10H17Br2N3", "space_group": "P2_1", "property": "relaxed structure and formation energy", "method": {"name": "r²SCAN+rVV10", "program": "dft", "known_error": "On molecular and organic crystals with hydrogen in our tests, none with a Hubbard U, it put 14 formation energies 0.1 eV per atom below their measured enthalpies, and made volumes 5% too small, on average. Its competing phases and elements may have used any of our builds. Put on one zero, their energies agreed within 0.13 meV per atom in nine of ten, but about one magnetic run in fifty ended in another state."}, "notes": ["The hull is built from a list of measured and predicted phases of these elements, in the same method. Most of those were relaxed by a learned potential and then loosely by DFT, which in a few left the potential's cell as it was.", "The formation energy leaves out zero-point energy, which matters with so much hydrogen, and in our tests those of compounds rich in N–H bonds lay 0.06 to 0.19 eV per atom below their measured enthalpies.", "The cohesive energy is relative to free atoms, and not to free molecules.", "An organic compound can lie far above the hull and still keep, since its bonds change only over high barriers.", "The groups are judged by their atoms' distances, and leave out bonds to metals.", "A label such as C1 counts that element's sites, in the structure's order.", "The formation energy is relative to graphite, H₂ molecules, N₂ molecules and solid Br₂.", "Our list of phases has no other structure of this formula, so none was compared.", "In a crystal of molecules, the gap in r²SCAN+rVV10 was typically 35 to 45% narrower than by G₀W₀ in our tests."], "structure": {"cell": {"a": 10.422, "b": 6.007, "c": 10.599, "beta": 107.21}, "sites": [["C", "2a", 0.0073, -0.024, 0.1161], ["C", "2a", 0.0329, 0.1727, 0.1914], ["C", "2a", 0.0718, 0.7774, 0.7816], ["C", "2a", 0.12, 0.3918, 0.9256], ["C", "2a", 0.2266, 0.5, 0.8936], ["C", "2a", 0.2792, 0.7717, 0.4376], ["C", "2a", 0.307, 0.8238, 0.7949], ["C", "2a", 0.3397, 0.7518, 0.6708], ["C", "2a", 0.3993, 0.9276, 0.487], ["C", "2a", 0.4452, 0.9019, 0.6389], ["H", "2a", 0.0613, 0.9311, 0.7258], ["H", "2a", 0.0895, 0.8919, 0.0925], ["H", "2a", 0.1331, 0.2412, 0.2273], ["H", "2a", 0.1446, 0.2399, 0.9827], ["H", "2a", 0.1571, 0.6313, 0.544], ["H", "2a", 0.1686, 0.915, 0.55], ["H", "2a", 0.2035, 0.8283, 0.3489], ["H", "2a", 0.2751, 0.9976, 0.7855], ["H", "2a", 0.3087, 0.6015, 0.4231], ["H", "2a", 0.3623, 0.2743, 0.9887], ["H", "2a", 0.3712, 0.5775, 0.6775], ["H", "2a", 0.3667, 0.0979, 0.4595], ["H", "2a", 0.397, 0.8118, 0.8793], ["H", "2a", 0.4292, 0.4658, 0.9016], ["H", "2a", 0.4493, 0.0636, 0.6873], ["H", "2a", 0.4769, 0.8871, 0.4408], ["H", "2a", 0.4564, 0.3244, 0.3226], ["N", "2a", 0.1995, 0.6947, 0.8243], ["N", "2a", 0.2207, 0.7667, 0.5501], ["N", "2a", 0.3495, 0.4147, 0.9318], ["Br", "2a", 0.1231, 0.2701, 0.5739], ["Br", "2a", 0.3614, 0.9659, 0.1334]], "relaxed_in": "r²SCAN+rVV10", "before_relaxation": {"source": "a measured one from the Crystallography Open Database", "space_group": "P2_1", "cell": {"a": 10.551, "b": 6.175, "c": 10.847, "beta": 107.48}, "sites": [["C", "2a", 0.0044, 0, 0.1172], ["C", "2a", 0.0286, 0.1968, 0.1883], ["C", "2a", 0.0744, 0.7943, 0.7846], ["C", "2a", 0.1193, 0.4151, 0.9205], ["C", "2a", 0.226, 0.5184, 0.8902], ["C", "2a", 0.2652, 0.7689, 0.44], ["C", "2a", 0.3056, 0.826, 0.7915], ["C", "2a", 0.332, 0.7511, 0.6669], ["C", "2a", 0.3902, 0.9009, 0.4843], ["C", "2a", 0.4356, 0.8929, 0.6293], ["H", "2a", 0.0599, 0.9236, 0.7384], ["H", "2a", 0.0734, 0.9299, 0.0967], ["H", "2a", 0.1133, 0.2569, 0.2155], ["H", "2a", 0.1347, 0.2864, 0.9671], ["H", "2a", 0.1607, 0.6589, 0.5491], ["H", "2a", 0.1698, 0.8857, 0.5555], ["H", "2a", 0.2022, 0.8353, 0.3654], ["H", "2a", 0.2804, 0.9775, 0.782], ["H", "2a", 0.2847, 0.6227, 0.4183], ["H", "2a", 0.3597, 0.3098, 0.9666], ["H", "2a", 0.3628, 0.6005, 0.677], ["H", "2a", 0.3725, 0.0493, 0.455], ["H", "2a", 0.3871, 0.8098, 0.8622], ["H", "2a", 0.4104, 0.4943, 0.9065], ["H", "2a", 0.4378, 0.0374, 0.665], ["H", "2a", 0.4578, 0.8401, 0.4506], ["H", "2a", 0.4768, 0.3282, 0.3395], ["N", "2a", 0.2014, 0.7066, 0.8238], ["N", "2a", 0.2124, 0.768, 0.5528], ["N", "2a", 0.3461, 0.4306, 0.9252], ["Br", "2a", 0.1243, 0.2728, 0.5748], ["Br", "2a", 0.3608, 0.9926, 0.1255]]}}, "values": {"formation_energy_eV_per_atom": -0.192, "energy_above_hull_meV_per_atom": 139, "cohesive_energy_eV_per_atom": 4.38, "band_gap_eV": 3.2, "gap_is_direct": false, "least_direct_gap_eV": 3.28, "density_g_per_cm3": 1.78, "volume_Å3_per_atom": 9.9, "magnetic_order": "none", "covalent_groups_of_non_metals_per_formula_unit": {"C10H17N3": 1}, "dimensions_of_bonding": 0, "is_polar": true, "nearest_neighbours_Å": {"H–N": 1.02, "C–H": 1.08, "C–N": 1.33, "H–Br": 2.22}, "neighbours": {"C1, C2 and C4": "1 H at 1.08 to 1.09 Å and 2 C at 1.36 to 1.41 Å (C–C–C 119 to 121°)", "C3": "1 H at 1.08 Å, 1 C at 1.36 Å and 1 N at 1.37 Å (C–C–N 122°)", "C5": "2 N at 1.33 and 1.37 Å and 1 C at 1.41 Å", "C6 and C7": "2 H at 1.09 Å (108 to 109° apart), 1 N at 1.47 to 1.49 Å and 1 C at 1.52 to 1.53 Å (N–C–C 103 to 114°)", "C8": "1 H at 1.09 Å, 1 N at 1.50 Å and 2 C at 1.52 and 1.53 Å", "C9 and C10": "2 H at 1.09 Å (108° apart) and 2 C at 1.53 to 1.55 Å (C–C–C 105°)", "H1, H2, H3, H4, H7, H8, H9, H11, H12, H13, H15, H16 and H17": "1 C at 1.08 to 1.09 Å", "H5 and H6": "1 N at 1.04 Å, facing 1 Br at 2.22 to 2.24 Å (N–H···Br 151 to 162°)", "H10 and H14": "1 N at 1.02 Å, facing 1 Br at 2.32 to 2.41 Å (N–H···Br 160 to 171°)", "N1": "3 C (2 at 1.37 and 1 at 1.47 Å)", "N2": "2 H at 1.04 Å (110° apart) and 2 C at 1.49 and 1.50 Å (C–N–C 105°)", "N3": "2 H at 1.02 Å (117° apart) and 1 C at 1.33 Å", "Br1": "2 H at 2.22 and 2.24 Å (150° apart)", "Br2": "1 H at 2.32 Å"}, "lowest_mixture_of_other_formulas": [{"formula": "NH4Br", "space_group": "P-43m", "share_of_atoms": 0.375, "formation_energy_eV_per_atom": -0.6, "structure_is_from": "the Materials Project"}, {"formula": "C", "share_of_atoms": 0.266}, {"formula": "CH4", "space_group": "I-43m", "share_of_atoms": 0.234, "formation_energy_eV_per_atom": -0.258, "structure_is_from": "the Materials Project"}, {"formula": "NH3", "space_group": "P2_13", "share_of_atoms": 0.125, "formation_energy_eV_per_atom": -0.365, "structure_is_from": "the Materials Project"}], "energy_above_that_mixture_meV_per_atom": 139}, "measured": ["Measured at 296 K: a = 10.551 Å, b = 6.175 Å, c = 10.847 Å and β = 107.48° (Acta Crystallographica E, 2008; COD 2217464). The relaxed volume is 6.0% smaller. In the measured cell, the relaxed fractional coordinates put every atom but H within 0.24 Å of its measured place, and every H within 0.43 Å. A measured place of H is often rough, above all where it was found with X-rays, which hardly see H and put it too near the atom that it is bonded to."], "notes_on_the_results": {"notes": ["DFT reaches this structure both by itself and after a learned potential has taken the relaxation's first steps. No distortion of lower symmetry was looked for, except any that an order of spins or orbitals brings, so the crystal may be unstable against one.", "Its volume ends 6% smaller than in the measured structure from which it began. The calculation leaves out thermal and zero-point expansion.", "The strongest bonds, judged by their lengths, form separate C₁₀H₁₇N₃ groups and single Br atoms, and the shortest contact between those is H–Br at 2.22 Å. Between atoms other than H it is N–Br at 3.19 Å.", "No moments survive from a start with parallel spins.", "The band gap is indirect, from the zone-boundary point k = (0.5, 0, 0) to a point near k = (0.01, 0.43, 0.16). The least direct gap lies at a point near k = (0.07, 0.29, −0.02). Here k is in the reciprocal axes of the conventional cell."]}, "run_times": {"relaxation_and_ground_state": ["The learned potential PET-MAD, first guess at the structure, which DFT may not use (64 atoms): 42 s on 4 vCPUs (AMD EPYC).", "r²SCAN+rVV10 single point, 2 runs (64 atoms, 18 k-points, spin-polarised): 22 to 26 s each on 16 vCPUs (AMD EPYC).", "r²SCAN+rVV10 relaxation, 4 runs (64 atoms): from 20 s (54 k-points, 2 steps) to 33 s (18 k-points, 12 steps) on 16 vCPUs (AMD EPYC), summing to 98 s.", "r²SCAN+rVV10 single point with band energies, 3 runs (64 atoms, 16 k-points): from 17 s (bands at 23 k-points) to 27 s (bands at 51 k-points) on 16 vCPUs (AMD EPYC), summing to 66 s.", "Together these used 59 vCPU-minutes."]}}